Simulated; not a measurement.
{"formula": "La4MgRu", "space_group": "F-43m", "property": "phonon-limited electrical resistivity", "method": {"name": "An attempt at harmonic phonons and their coupling to the electrons by linear response in r²SCAN, without spin–orbit coupling", "program": "dft", "known_error": "In our tests, several metals that have been made had an imaginary phonon in PBEsol, and of the 48 that didn't, three had one in r²SCAN."}, "values": {"resistivity_300K_microohm_cm": null}, "structure": {"cell": {"a": 14.325}, "sites": [["La", "16e", 0.0939, 0.0939, 0.0939], ["La", "24f", 0.3095, 0, 0], ["La", "24g", 0.5634, 0.25, 0.25], ["Mg", "16e", 0.3275, 0.3275, 0.3275], ["Ru", "16e", 0.8858, 0.8858, 0.8858]], "relaxed_in": "r²SCAN", "starting_structure": "a calculated one from the Materials Project"}, "ground_state": {"method": "r²SCAN", "program": "dft", "energy_above_hull_meV_per_atom": 0, "magnetic_order": "none"}, "notes_on_the_results": {"notes": ["No value is given. In r²SCAN it has an imaginary harmonic phonon, of 3.3i meV at Γ. The crystal may distort, or be held by its atoms' own motion, or the functional may be wrong. A mode this small can also come from too few k-points. Over the three modes of that frequency, Ru has 59% of the atoms' mean square displacement and La 41%. Of the mean square motion between Ru and its nearest neighbours (La), 46% is along the bonds and the rest across them."]}, "run_times": {"this_property": ["r²SCAN single point (24 atoms, 16 k-points): 19 s on 4 vCPUs (Intel Xeon).", "r²SCAN single point (24 atoms, 5×5×5 k-mesh): 17 s on 16 vCPUs (AMD EPYC).", "r²SCAN relaxation (24 atoms, 4×4×4 k-mesh, 2 steps): 16 s on 16 vCPUs (AMD EPYC).", "r²SCAN DFPT electron–phonon coupling with its ground state, Boltzmann resistivity and Eliashberg equations, stopped early after an imaginary phonon (24 atoms, 32 k-points, 4-point q-mesh): 4.9 min on 60 vCPUs (Intel Xeon).", "Together these used 5.1 vCPU-hours."]}}